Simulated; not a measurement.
{"formula": "TiVW2", "space_group": "F-43m", "property": "Bader charges", "method": {"name": "r²SCAN, with Bader's analysis of the density", "program": "our DFT code", "known_error": "In our tests on over 100 crystals, our DFT code's and VASP's mean charges of an element differed by 0.01 e in the median, and by about 0.3 e at most, in perchlorates, where our DFT code's match a calculation with all the electrons."}, "notes": ["Sites are numbered by element in the order of the structure's list, and are given only where an element's atoms differ by 0.05 e or more.", "A Bader charge is not an oxidation state: in a salt it's usually smaller, and in an alloy it also counts how the atoms share the space.", "Our own script averages the atoms' charges, and gives any maximum of the density on a bond between two like atoms of a non-metal or metalloid to those atoms.", "Electrons between the atoms, as in an electride, count as an atom's unless the density has a maximum there.", "The values leave out spin–orbit coupling.", "The remaining notes are on the crystal's structure and ground state.", "r²SCAN can give a metal moments that are too large, or that the real one lacks, and can choose the wrong order."], "caution": "The crystal's structure or ground state is in some doubt; see the notes after the results.", "structure": {"cell": {"a": 6.279}, "sites": [["Ti", "4a", 0, 0, 0], ["V", "4c", 0.25, 0.25, 0.25], ["W", "4b", 0.5, 0.5, 0.5], ["W", "4d", 0.75, 0.75, 0.75]], "relaxed_in": "r²SCAN", "starting_structure": "a calculated one from the Open Quantum Materials Database"}, "values": {"mean_charges_e": {"Ti": 1.2, "V": 0.65, "W": -0.92}, "charges_of_unlike_sites_e": {"W1": -0.85, "W2": -0.99}, "mean_basin_volumes_Å3": {"Ti": 10.0, "V": 11.5, "W": 20.2}}, "ground_state": {"method": "r²SCAN", "program": "our DFT code", "energy_above_hull_meV_per_atom": 28, "magnetic_order": "antiferromagnetic"}, "notes_on_the_results": {"notes": ["The remaining notes are on the crystal's structure and ground state.", "In its magnetic order, a distortion strains the crystal by up to 0.4%, which is averaged out in the structure that is given."]}, "run_times": {"this_property": ["Our DFT code, r²SCAN single point with Bader charges (8 atoms, 864 k-points, spin-polarised): 34 s on 16 vCPUs (AMD EPYC)."]}}